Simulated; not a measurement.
{"formula": "Fe4NiIr", "space_group": "P2_1/m", "property": "electric field gradients and quadrupole couplings", "method": {"name": "r²SCAN", "program": "our DFT code", "known_error": "These runs use our DFT code's usual PAW data, as the ground state did."}, "notes": ["The gradients are for atoms at rest. Vzz is the tensor's principal value of largest size. A coupling is the size of eQVzz/h, for the isotope's tabulated quadrupole moment Q (Stone, IAEA, INDC(NDS)-0833, 2021). A site's number counts its element's sites in the structure's order.", "Spin–orbit coupling is left out, which can move the gradients at and beside Ir. In our tests it moved some heavy elements' by next to nothing, and Bi's in Bi₂Se₃ by over half.", "The gradients are those of the magnetic state, whose order, uneven filling of the orbitals or slight distortion can give a site a gradient or an asymmetry that the structure's symmetry forbids. Where it makes a site's atoms differ, the largest is given. An NQR line leaves out the hyperfine field of that order, which would split it.", "The remaining notes are on the crystal's structure and ground state.", "r²SCAN puts the magnetic metals Cr, Fe and Co too low in energy beside many of their compounds, so one that has been made can seem unstable, most of all where that element is among its competing phases.", "The magnetic orders were compared without spin–orbit coupling, which is strong on Ir, and can change which is lowest.", "r²SCAN can give a metal moments that are too large, or that the real one lacks, and can choose the wrong order."], "caution": "Some of these results are doubtful; see the notes after them.", "values": {"sites": {"Fe1": {"Vzz_1e21_V_per_m2": -0.57, "asymmetry": 1.0}, "Fe2": {"Vzz_1e21_V_per_m2": -0.64, "asymmetry": 0.83}, "Fe3": {"Vzz_1e21_V_per_m2": 1.19, "asymmetry": 0.41}, "Fe4": {"Vzz_1e21_V_per_m2": 1.54, "asymmetry": 0.35}, "Ni": {"Vzz_1e21_V_per_m2": -4.48, "asymmetry": 0.26, "isotope": "61Ni", "quadrupole_coupling_size_MHz": 17.6, "highest_NQR_line_MHz": 8.88}, "Ir": {"Vzz_1e21_V_per_m2": 2.76, "asymmetry": 0.46, "Vzz_axis": "at 47° to its shortest bond (to Ni)", "isotope": "191Ir", "quadrupole_coupling_size_MHz": 54.4, "highest_NQR_line_MHz": 28.2}}}, "structure": {"cell": {"a": 5.049, "b": 4.068, "c": 7.13, "beta": 91.34}, "sites": [["Fe", "2e", 0.0125, 0.25, 0.2433], ["Fe", "2e", 0.3315, 0.25, 0.9228], ["Fe", "2e", 0.512, 0.25, 0.2543], ["Fe", "2e", 0.8286, 0.25, 0.9212], ["Ni", "2e", 0.6441, 0.25, 0.5981], ["Ir", "2e", 0.1516, 0.25, 0.5877]], "relaxed_in": "r²SCAN", "starting_structure": "a calculated one from the Alexandria database"}, "ground_state": {"method": "r²SCAN", "program": "our DFT code", "energy_above_hull_meV_per_atom": 93, "magnetic_order": "ferromagnetic"}, "notes_on_the_results": {"notes": ["At Ir, a coarser mesh of k-points changes the gradient by 8%.", "By Löwdin's projections in our DFT code, Ir's d orbitals hold 8.15 electrons, and dxy + dx²−y² − (dxz + dyz)/2 − dz² is −0.02, with z along the axis of Vzz. These counts move charge from anions to cations, so they compare only between sites with like neighbours, and to about 0.03 electron. A positive imbalance makes Vzz more positive, but uneven p orbitals, which aren't counted, often outweigh it.", "The gradient at Ir is less sure than the known error says.", "The gradient at Ni is less sure than the known error says. In our repeats of gradients over 0.3 × 10²¹ V/m² that passed our other checks, our DFT code's and VASP's sizes differed by over a quarter at 17 of 48 sites of Ni, against 4% of the sites of most other elements.", "At Fe1, Fe2, Fe3, Fe4 and Ni, a coarser mesh of k-points may change the gradient by up to a quarter, or by 0.04 × 10²¹ V/m² where it is small.", "Where the asymmetry is near 1, Vzz's sign and axis say little.", "The remaining notes are on the crystal's structure and ground state.", "The crystal's relaxation began in space group P-1 with 12 atoms in the primitive cell, and ended within 0.03 Å of the higher symmetry of space group P2_1/m."]}, "run_times": {"this_property": ["Our DFT code, r²SCAN single point with electric field gradients (12 atoms, 1,248 k-points, spin-polarised): 6.9 min on 16 vCPUs (Intel Xeon).", "Our DFT code, r²SCAN single point with electric field gradients on a coarser k-mesh as a check (12 atoms, 560 k-points, spin-polarised): 2.1 min on 16 vCPUs (Intel Xeon).", "Our DFT code, r²SCAN single point (12 atoms, 640 k-points, spin-polarised): 4.9 min on 16 vCPUs (Intel Xeon).", "Together these used 3.7 vCPU-hours."]}}